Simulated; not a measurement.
{"molecule": "RhH(CO)4", "what": "How tetracarbonylhydridorhodium ionises, takes up an electron and breaks into ions, in the gas", "formula": "C4HO4Rh", "ligands": {"CO": "carbonyl"}, "about": "Each species is calculated as one molecule in vacuum, in its lowest form found. Molecules are chosen to fill series, and some have never been made.", "series": ["The ions of MH(CO)4, in the gas", "The ions of Rh(CO)4X, in the gas", "The ions of RhH(CO)ₙ, in the gas", "Ions by the loss of H from MH(CO)4, in the gas", "Ions by the loss of X from Rh(CO)4X, in the gas", "Ions by the loss of H from RhH(CO)ₙ, in the gas", "Ions by the loss of CO from MH(CO)4, in the gas", "Ions by the loss of CO from Rh(CO)4X, in the gas", "Ions by the loss of CO from RhH(CO)ₙ, in the gas"], "method": {"program": "PySCF 2.15.1, with density fitting. Our own code converges most of its orbitals, by direct minimisation, moves the atoms, and does some of its sums in a faster order.", "structures": "Relaxed in ωB97X-D3(BJ) and def2-TZVP (def2-SVP on C and H past 12 atoms), with core potentials beyond Kr, and with diffuse s and p functions for an anion. Differences of its forces gave the harmonic vibrations. Hirshfeld's charges and spins rest on spherical, spin-restricted Hartree–Fock atoms in their ground configurations, with fractional fillings.", "search": "A neutral's shapes, conformers and spins were searched with the learned potential OrbMol-v2, and then with DFT. Each ion was relaxed in its likely spins, first in def2-SVP, from the neutral's structure, from forms that the potential proposed and, with up to 8 atoms, from stretched and bent ones. It's the lowest form that any start reached, even if its bonds changed. Other isomers weren't searched for, and may lie lower. For RhH(CO)4⁻, a low form with other bonds that the search had passed over was then tried in ωB97M-V. Whatever its spin, such a further form is given only if, with the shared terms, it's over 0.05 eV below the first in ωB97M-V, and below it in another functional too.", "energies": "Differences of single points on those structures, with all electrons and scalar relativity (X2C), in x2c-TZVPPall with diffuse s, p and d functions (on H, x2c-TZVPall with a diffuse s). Each electronic state is the lowest found in ωB97X-D3(BJ), and the other methods start from it. Open shells are unrestricted, and so is a singlet where that was found to lower it. The main method is ωB97M-V, whose VV10 term is added after convergence, and B2GP-PLYP is a double hybrid. Each species has the spin that is lowest in ωB97M-V, unless all three other functionals put another lower. PBE0, and r²SCAN more so, tend to spread a hole or an extra electron too widely, which makes such ions too stable. An anion counts only if it holds its electron, in ωB97M-V and at its own structure, since the energy of one that doesn't depends on the basis.", "shared_terms": "Every method's value includes the same spin–orbit shift, from two-component X2C with Boettger's screening, in a split-valence basis, with 30% exact and 70% non-collinear Slater exchange, whose spin part is scaled where a transition metal's spin would otherwise change. In tests that scaling itself lowered a state by up to 0.14 eV (2% of an ionisation energy), and which states had it isn't recorded. The shift can also miss much of a degenerate level's lowering, which matters most in small radicals of heavy metals. Adiabatic values and thresholds are for 0 K, with the same unscaled zero-point energies. Vertical ones have none. An affinity is positive where the anion lies below the neutral.", "neutrals_whose_search_was_refined_in_PBE0-D3(BJ)_in_dft": ["Rh(CO)4", "CO"]}, "checks_against_measurements": ["On 24 measured vertical ionisation energies of transition metals' compounds (d⁰ and d¹⁰ halides and oxides, metallocenes and two carbonyls), ωB97M-V is off by a mean of 0.22 eV (2.3%), which passes the limit of 5% that was set beforehand, as do its trends. It had no case like this one, so this counts as unchecked.", "On 23 measured adiabatic ionisation energies of transition metals' compounds (small oxides, carbonyls, Cp compounds and three monofluorides), ωB97M-V is off by a mean of 0.22 eV (2.9%), which passes the limit of 5% that was set beforehand, as do its trends. It had no case like this one, so this counts as unchecked.", "On 36 measured adiabatic electron affinities of transition metals' compounds (mostly oxides and carbonyls, with only two halides), ωB97M-V is off by a mean of 0.20 eV (9.8%), which passes the limit of 12% that was set beforehand, as do its trends. It had no case like this one, so this counts as unchecked.", "On 14 measured vertical detachment energies (two thirds of them of metal halides' closed-shell anions), ωB97M-V is off by a mean of 0.13 eV (2.7%), but that is too few to judge. It gave no value for 1 more. Its mean signed error is -2.0%, and its largest is 0.22 eV. Its differences between related molecules are 17% off, and 5 of the 5 that are clearly not zero have the right sign. The other methods' mean errors are PBE0-D3(BJ) 11.1% on 14, r²SCAN-D4 15.0% on 14, B2GP-PLYP-D3(BJ) 5.4% on 14, CCSD(T) 1.2% on 14.", "On 16 measured thresholds of dissociative ionisation (of halomethanes, three hydrides and three carbonyls), ωB97M-V is off by a mean of 0.25 eV (2.1%), which passes the limit of 3% that was set beforehand, as do its trends. It had no case like this one, so this counts as unchecked.", "Vertical affinities and the other thresholds have no check of their own."], "check_of_the_search": "120 of these molecules, of up to 25 atoms, were drawn at random and calculated again from other starts, with twice the search. Of 63 main-group ones, 59 kept their ionisation energies and adiabatic affinity within 0.05 eV (about 0.5% of an ionisation energy), and in 1 a value changed by over 0.2 eV or only one search found the ion. Of 57 with a transition metal, 54 kept their ionisation energies and adiabatic affinity within 0.05 eV (about 0.5% of an ionisation energy), and in none a value changed by over 0.2 eV or only one search found the ion.", "check_in_a_second_code": "Psi4 1.11 repeated ωB97M-V's single points for 56 small molecules drawn at random, from its own first guess and with no search for the electronic state. Of 99 adiabatic ionisation energies and affinities, 88 agree within 0.02 eV (about 0.2% of an ionisation energy, or 1% of an affinity), and 9 differ by over 0.1 eV. In 8 of those Psi4's total energies are the higher, as they would be if it stopped in a higher state. The median difference is 0.3 meV. ", "doubts": ["Some of these results are doubtful; see the notes after them."], "ionisation": {"vertical_ionisation_energy": {"eV": {"ωB97M-V": 8.87, "PBE0-D3(BJ)": 8.99, "r²SCAN-D4": 9.09, "B2GP-PLYP-D3(BJ)": 9.23}, "agreement": "They agree on its sign, and span 0.36 eV (4% of ωB97M-V's).", "of_which_eV": {"spin–orbit": -0.06}}, "adiabatic_ionisation_energy": {"eV": {"ωB97M-V": 7.91, "PBE0-D3(BJ)": 8.12, "r²SCAN-D4": 8.32, "B2GP-PLYP-D3(BJ)": 8.39}, "agreement": "They agree on its sign, and span 0.48 eV (6% of ωB97M-V's).", "of_which_eV": {"zero-point": 0.0, "spin–orbit": 0.0}}, "the_ion's_relaxation_from_the_neutral's_structure_in_ωB97M-V_eV": -1.02, "the_orbital_that_is_emptied_in_ωB97M-V": {"percent_on": {"Rh 4d": 56, "C 2p": 16, "C 2s": 12, "O 2p": 12, "beyond the free atoms' filled and partly filled shells": 4}, "rms_radius_Å": 1.6, "without_that_electron_it_is_a": "doublet"}}, "attachment": {"adiabatic_electron_affinity": {"eV": {"ωB97M-V": 0.46, "PBE0-D3(BJ)": 0.73, "r²SCAN-D4": 0.94, "B2GP-PLYP-D3(BJ)": 0.59}, "agreement": "They agree on its sign, and span 0.48 eV (104% of ωB97M-V's).", "of_which_eV": {"zero-point": 0.1, "spin–orbit": 0.0}}, "anion's_vertical_detachment_energy": {"eV": {"ωB97M-V": 1.45, "PBE0-D3(BJ)": 1.74, "r²SCAN-D4": 1.85, "B2GP-PLYP-D3(BJ)": 1.55}, "agreement": "They agree on its sign, and span 0.40 eV (28% of ωB97M-V's).", "of_which_eV": {"spin–orbit": 0.0}}, "the_extra_electron's_orbital_in_the_relaxed_anion_in_ωB97M-V": {"percent_on": {"C 2p": 43, "O 2p": 22, "Rh 4d": 14, "H 1s": 11, "C 2s": 6, "beyond the free atoms' filled and partly filled shells": 5}, "rms_radius_Å": 2.2, "without_that_electron_it_is_a": "singlet"}, "notes": ["At the neutral's structure, RhH(CO)4⁻ isn't bound in these calculations, so no vertical affinity is given."]}, "breaking": {"a_threshold_is": "The least energy that an electron has to bring, for two parts at rest in their lowest forms. An ion can appear later than that, since no barrier or rate of breaking is calculated, and attachment happens only at the molecule's resonances, which aren't calculated either. A negative threshold means that the step gives out energy. To break a bond into neutrals or an ion pair, an electron usually has to excite the molecule first, which can take several eV more than the energy given. Only the breaks that are listed were calculated, and another, such as one within a ligand or the loss of H2 or HX, may need less.", "breaks": [{"parts": [{"species": "Rh(CO)4", "name": "tetracarbonylrhodium", "spins": {"Rh(CO)4": "doublet", "Rh(CO)4⁺": "singlet", "Rh(CO)4⁻": "singlet"}, "in_ωB97M-V_eV": {"adiabatic ionisation energy": 6.41, "adiabatic electron affinity": 2.56}}, {"species": "H", "name": "hydrogen atom", "spins": {"H": "doublet", "H⁺": "singlet", "H⁻": "singlet"}, "in_ωB97M-V_eV": {"adiabatic ionisation energy": 13.45, "adiabatic electron affinity": 0.76}}], "thresholds": [{"bond dissociation energy at 0 K": "RhH(CO)4 → Rh(CO)4 + H", "eV": {"ωB97M-V": 2.9, "PBE0-D3(BJ)": 2.72, "r²SCAN-D4": 2.78, "B2GP-PLYP-D3(BJ)": 2.86}, "agreement": "They agree on its sign, and span 0.18 eV (6% of ωB97M-V's).", "of_which_eV": {"zero-point": -0.25, "spin–orbit": 0.0}}, {"dissociative ionisation": "e⁻ + RhH(CO)4 → Rh(CO)4⁺ + H + 2 e⁻", "eV": {"ωB97M-V": 9.32, "PBE0-D3(BJ)": 9.43, "r²SCAN-D4": 9.77, "B2GP-PLYP-D3(BJ)": 9.62}, "agreement": "They agree on its sign, and span 0.45 eV (5% of ωB97M-V's).", "of_which_eV": {"zero-point": -0.19, "spin–orbit": 0.01}, "dissociation_energy_of_RhH(CO)4⁺_into_these_in_ωB97M-V_eV": 1.4}, {"dissociative ionisation": "e⁻ + RhH(CO)4 → Rh(CO)4 + H⁺ + 2 e⁻", "eV": {"ωB97M-V": 16.36, "PBE0-D3(BJ)": 16.36, "r²SCAN-D4": 16.39, "B2GP-PLYP-D3(BJ)": 16.44}, "agreement": "They agree on its sign, and span 0.08 eV (0% of ωB97M-V's).", "of_which_eV": {"zero-point": -0.25, "spin–orbit": 0.0}, "dissociation_energy_of_RhH(CO)4⁺_into_these_in_ωB97M-V_eV": 8.44}, {"dissociative attachment": "e⁻ + RhH(CO)4 → Rh(CO)4⁻ + H", "eV": {"ωB97M-V": 0.34, "PBE0-D3(BJ)": 0.02, "r²SCAN-D4": -0.13, "B2GP-PLYP-D3(BJ)": -0.33}, "agreement": "They disagree on its sign, and span 0.67 eV (197% of ωB97M-V's).", "of_which_eV": {"zero-point": -0.25, "spin–orbit": 0.0}, "dissociation_energy_of_RhH(CO)4⁻_into_these_in_ωB97M-V_eV": 0.8}, {"dissociative attachment": "e⁻ + RhH(CO)4 → Rh(CO)4 + H⁻", "eV": {"ωB97M-V": 2.14, "PBE0-D3(BJ)": 2.14, "r²SCAN-D4": 2.1, "B2GP-PLYP-D3(BJ)": 2.35}, "agreement": "They agree on its sign, and span 0.25 eV (12% of ωB97M-V's).", "of_which_eV": {"zero-point": -0.25, "spin–orbit": 0.0}, "dissociation_energy_of_RhH(CO)4⁻_into_these_in_ωB97M-V_eV": 2.6}, {"ion pair": "e⁻ + RhH(CO)4 → Rh(CO)4⁺ + H⁻ + e⁻", "eV": {"ωB97M-V": 8.55, "PBE0-D3(BJ)": 8.85, "r²SCAN-D4": 9.09, "B2GP-PLYP-D3(BJ)": 9.11}, "agreement": "They agree on its sign, and span 0.56 eV (7% of ωB97M-V's).", "of_which_eV": {"zero-point": -0.19, "spin–orbit": 0.01}}]}, {"parts": [{"species": "RhH(CO)3", "name": "tricarbonylhydridorhodium", "spins": {"RhH(CO)3": "singlet", "RhH(CO)3⁺": "doublet", "RhH(CO)3⁻": "doublet"}, "in_ωB97M-V_eV": {"adiabatic ionisation energy": 8.19, "adiabatic electron affinity": 1.0}}, {"species": "CO", "name": "carbon monoxide", "spins": {"CO": "singlet", "CO⁺": "doublet"}, "in_ωB97M-V_eV": {"adiabatic ionisation energy": 14.21}, "notes": ["No form of CO⁻ was found that holds its electron and lies less than 1 eV above CO, in ωB97X-D3(BJ) and without zero-point energy."]}], "thresholds": [{"bond dissociation energy at 0 K": "RhH(CO)4 → RhH(CO)3 + CO", "eV": {"ωB97M-V": 0.67, "PBE0-D3(BJ)": 0.86, "r²SCAN-D4": 1.02, "B2GP-PLYP-D3(BJ)": 0.95}, "agreement": "They agree on its sign, and span 0.35 eV (52% of ωB97M-V's).", "of_which_eV": {"zero-point": -0.1, "spin–orbit": 0.0}}, {"dissociative ionisation": "e⁻ + RhH(CO)4 → RhH(CO)3⁺ + CO + 2 e⁻", "eV": {"ωB97M-V": 8.85, "PBE0-D3(BJ)": 9.28, "r²SCAN-D4": 9.64, "B2GP-PLYP-D3(BJ)": 9.58}, "agreement": "They agree on its sign, and span 0.79 eV (9% of ωB97M-V's).", "of_which_eV": {"zero-point": -0.07, "spin–orbit": -0.01}, "dissociation_energy_of_RhH(CO)4⁺_into_these_in_ωB97M-V_eV": 0.94}, {"dissociative ionisation": "e⁻ + RhH(CO)4 → RhH(CO)3 + CO⁺ + 2 e⁻", "eV": {"ωB97M-V": 14.88, "PBE0-D3(BJ)": 14.84, "r²SCAN-D4": 14.85, "B2GP-PLYP-D3(BJ)": 14.97}, "agreement": "They agree on its sign, and span 0.13 eV (1% of ωB97M-V's).", "of_which_eV": {"zero-point": -0.09, "spin–orbit": 0.0}, "dissociation_energy_of_RhH(CO)4⁺_into_these_in_ωB97M-V_eV": 6.97}, {"dissociative attachment": "e⁻ + RhH(CO)4 → RhH(CO)3⁻ + CO", "eV": {"ωB97M-V": -0.33, "PBE0-D3(BJ)": -0.39, "r²SCAN-D4": -0.52, "B2GP-PLYP-D3(BJ)": -0.43}, "agreement": "They agree on its sign, and span 0.19 eV (58% of ωB97M-V's).", "of_which_eV": {"zero-point": -0.15, "spin–orbit": 0.0}, "dissociation_energy_of_RhH(CO)4⁻_into_these_in_ωB97M-V_eV": 0.13}, {"ion pair": "e⁻ + RhH(CO)4 → RhH(CO)3⁻ + CO⁺ + e⁻", "eV": {"ωB97M-V": 13.88, "PBE0-D3(BJ)": 13.58, "r²SCAN-D4": 13.31, "B2GP-PLYP-D3(BJ)": 13.59}, "agreement": "They agree on its sign, and span 0.57 eV (4% of ωB97M-V's).", "of_which_eV": {"zero-point": -0.14, "spin–orbit": 0.0}}]}], "notes": ["In ωB97M-V the lowest dissociative ionisation here is e⁻ + RhH(CO)4 → RhH(CO)3⁺ + CO + 2 e⁻, at 8.85 eV. It's the lowest in the other methods too.", "In ωB97M-V the lowest dissociative attachment here is e⁻ + RhH(CO)4 → RhH(CO)3⁻ + CO, at -0.33 eV. It's the lowest in the other methods too."]}, "structures": [{"species": "RhH(CO)4", "spin": "singlet", "spins_relaxed": ["singlet", "triplet"], "starts_relaxed": {"by the learned potential": 22, "by DFT": 3}, "in_ωB97X-D3(BJ)": {"parts": [{"part": "Rh", "count": 1, "Hirshfeld_charge_e": 0.19}, {"part": "H", "count": 1, "distances_Å": {"Rh–H": 1.575}, "Hirshfeld_charge_e": -0.06}, {"part": "CO", "count": 3, "distances_Å": {"Rh–C": 1.957}, "Hirshfeld_charge_e": -0.05}, {"part": "CO", "count": 1, "distances_Å": {"Rh–C": 1.979}, "Hirshfeld_charge_e": 0.0}], "angles_degrees": {"C–Rh–C": [97, 118, 119], "C–Rh–H": [83, 180]}, "zero_point_energy_eV": 1.092, "atoms_Å": "Rh 0.000 0.000 0.000; H 1.311 0.490 -0.722; C -0.805 0.403 -1.737; O -1.215 0.655 -2.764; C -1.646 -0.619 0.907; O -2.587 -0.973 1.425; C 0.403 1.495 1.197; O 0.687 2.374 1.854; C 1.027 -1.654 0.190; O 1.669 -2.585 0.270"}}, {"species": "RhH(CO)4⁺", "spin": "doublet", "⟨S²⟩_in_ωB97M-V": 0.75, "starts_relaxed": {"by the learned potential": 24, "by DFT": 3}, "in_ωB97X-D3(BJ)": {"parts": [{"part": "Rh", "count": 1, "Hirshfeld_charge_e": 0.38, "Hirshfeld_spin": 0.76}, {"part": "H", "count": 1, "distances_Å": {"Rh–H": 1.556}, "Hirshfeld_charge_e": -0.01, "Hirshfeld_spin": 0.0}, {"part": "CO", "count": 1, "distances_Å": {"Rh–C": 2.048}, "Hirshfeld_charge_e": 0.16, "Hirshfeld_spin": 0.1}, {"part": "CO", "count": 1, "distances_Å": {"Rh–C": 2.098}, "Hirshfeld_charge_e": 0.16, "Hirshfeld_spin": 0.02}, {"part": "CO", "count": 2, "distances_Å": {"Rh–C": 1.997}, "Hirshfeld_charge_e": 0.16, "Hirshfeld_spin": 0.06}], "angles_degrees": {"C–Rh–C": [96, 97, 98, 159], "C–Rh–H": [82, 87, 175]}, "zero_point_energy_eV": 1.096, "atoms_Å": "Rh 0.000 0.000 0.000; H 1.481 0.318 -0.356; C -0.453 0.463 -1.942; O -0.629 0.730 -3.015; C -1.940 -0.467 0.648; O -2.974 -0.715 0.992; C 0.042 1.879 0.673; O 0.109 2.943 1.015; C 0.601 -1.872 -0.351; O 0.980 -2.900 -0.581"}}, {"species": "RhH(CO)4⁻", "spin": "doublet", "⟨S²⟩_in_ωB97M-V": 0.76, "starts_relaxed": {"by the learned potential": 20, "by DFT": 4}, "in_ωB97X-D3(BJ)": {"parts": [{"part": "Rh", "count": 1, "Hirshfeld_charge_e": 0.1, "Hirshfeld_spin": 0.23}, {"part": "H", "count": 1, "distances_Å": {"Rh–H": 1.622}, "Hirshfeld_charge_e": -0.13, "Hirshfeld_spin": 0.07}, {"part": "CO", "count": 2, "distances_Å": {"Rh–C": 1.912}, "Hirshfeld_charge_e": -0.21, "Hirshfeld_spin": 0.04}, {"part": "CO", "count": 1, "distances_Å": {"Rh–C": 2.202}, "Hirshfeld_charge_e": -0.34, "Hirshfeld_spin": 0.55}, {"part": "CO", "count": 1, "distances_Å": {"Rh–C": 1.933}, "Hirshfeld_charge_e": -0.21, "Hirshfeld_spin": 0.07}], "angles_degrees": {"C–Rh–C": [91, 97, 119, 120], "C–Rh–H": [86, 88, 177]}, "zero_point_energy_eV": 0.994, "atoms_Å": "Rh 0.000 0.000 0.000; H 0.695 -0.753 1.257; C -1.385 -1.315 0.078; O -2.173 -2.148 0.170; C -0.933 0.934 -1.763; O -1.146 0.462 -2.813; C -0.081 1.556 1.145; O -0.075 2.407 1.917; C 1.580 -0.379 -1.007; O 2.547 -0.659 -1.563"}}], "notes_on_the_results": {"doubts": ["ωB97M-V lies 0.43 eV outside the other functionals' range for e⁻ + RhH(CO)4 → RhH(CO)3⁺ + CO + 2 e⁻ (and over 0.3 eV for 1 more threshold), so the main value is unsure. In smaller compounds of transition metals where it did so, CCSD(T) usually lay towards the others."]}, "run_times": ["search over shapes, conformers and spins, with the learned potential OrbMol-v2, 2 runs (8 to 10 atoms): 24 to 42 s each on 4 vCPUs (AMD EPYC).", "ωB97X-D3(BJ) relaxations of a neutral species, with its vibrations, and its single points in four functionals and with spin–orbit coupling, and its ions at that structure, its Hartree–Fock orbitals and its dipole in small fields, in PySCF, 3 runs (8 to 10 atoms): 766 to 1,843 s each on 8 vCPUs (AMD EPYC).", "search over the ions' shapes, conformers and spins, with the learned potential OrbMol-v2, 3 runs (8 to 10 atoms): 30 to 48 s each on 4 vCPUs (AMD EPYC).", "ωB97X-D3(BJ) relaxations of a cation, with its vibrations, and its single points in four functionals and with spin–orbit coupling, in PySCF, 3 runs (8 to 10 atoms): 598 to 1,238 s each on 8 vCPUs (AMD EPYC).", "ωB97X-D3(BJ) relaxations of an anion, with its vibrations, and its single points in four functionals and with spin–orbit coupling, in PySCF, 4 runs (8 to 10 atoms): 684 to 2,677 s each on 8 vCPUs (AMD EPYC, Intel Xeon).", "ωB97X-D3(BJ) relaxations of a neutral species, with its vibrations, and its single points in four functionals and with spin–orbit coupling, and its ions at that structure, its Hartree–Fock orbitals and its dipole in small fields, in PySCF, 2 runs (1 to 2 atoms): 6 to 21 s each on 4 vCPUs (AMD EPYC).", "ωB97X-D3(BJ) relaxations of a cation, with its vibrations, and its single points in four functionals and with spin–orbit coupling, in PySCF, 2 runs (1 to 2 atoms): 4 to 26 s each on 4 vCPUs (AMD EPYC).", "ωB97X-D3(BJ) relaxations of an anion, with its vibrations, and its single points in four functionals and with spin–orbit coupling, in PySCF (1 atoms): 4 s on 4 vCPUs (AMD EPYC).", "ωB97X-D3(BJ) relaxations of an anion, in PySCF (2 atoms): 14 s on 4 vCPUs (AMD EPYC)."]}